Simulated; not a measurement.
{"formula": "CdZnSi2P4", "space_group": "I-4", "property": "point defect", "of": {"defect": "Li on Cd's site"}, "method": {"name": "r²SCAN supercell at one k-point, searched from several starting structures in PBEsol, corrected for its size, and set against HSE06's band edges", "program": "VASP 6.6.1, with our DFT code for the band edges and the permittivity, and pydefect 0.10.1 for the correction", "known_error": "Twenty-four acceptors' levels were 0.26 eV from measured ones on average, and mostly too deep; formation energies were 0.5 eV off for Schottky and Frenkel pairs, nearly all in halides, and a like calculation of neutral oxygen vacancies was 0.8 eV off."}, "notes": ["Charges from +1 to −1 were calculated, in a supercell of 48 atoms whose images lie 10.2 Å apart. There, at one mean-value k-point, away from Γ, VASP relaxed eight defect structures with PBEsol, and then, with r²SCAN, the best at each charge that the defect held. A relaxation stops, often at its first step in the second functional, once it is predicted to gain under 4 meV more in the first or 8 meV in the second, and that gain is counted. One that runs out of steps may have up to 50 meV left. The size correction (after Kumagai and Oba) uses a static permittivity of 11.6 to 11.8 by axis.", "Only the nearest neighbours are listed, so longer bonds may be left out.", "The remaining notes are on the crystal's structure and ground state.", "The gap in r²SCAN is typically 20 to 30% too narrow, by our tests."], "caution": "Some of these results are doubtful; see the notes after them.", "structure": {"cell": {"a": 5.527, "c": 10.512}, "sites": [["Cd", "2a", 0, 0, 0], ["Zn", "2c", 0, 0.5, 0.25], ["Si", "2b", 0, 0, 0.5], ["Si", "2d", 0, 0.5, 0.75], ["P", "8g", 0.2183, 0.2385, 0.6304]], "relaxed_in": "r²SCAN", "starting_structure": "a calculated one from the Open Quantum Materials Database"}, "values": {"host_band_gap_eV": 2.13, "stable_charges": [0, -1], "transition_levels": [{"charges": "0/-1", "above_valence_band_eV": 0.04, "below_conduction_band_eV": 2.09, "kind": "shallow acceptor"}], "formation_energy_with_fermi_level_at_valence_band_top_eV": {"0": 1.35, "-1": 1.39}, "formation_energy_with_fermi_level_in_mid_gap_eV": 0.32, "growth_for_these_energies": {"favours_the_defect": "most", "chemical_potentials_from_elements_at_0_K_eV": {"Li": -1.27, "Cd": -0.57}, "in_equilibrium_with": ["the phases into which the crystal would decompose, in its place", "solid ZnSiP₂ from the Materials Project", "solid SiP from the Materials Project", "solid Li₂SiP₂ from OQMD", "solid Li₃Si₃P₇ from OQMD"]}}, "ground_state": {"method": "r²SCAN", "program": "our DFT code", "energy_above_hull_meV_per_atom": 14, "magnetic_order": "none"}, "notes_on_the_results": {"notes": ["Aligned by the mean electrostatic potential, HSE06's valence-band top lies 0.31 eV below r²SCAN's, and its conduction-band bottom 0.10 eV above r²SCAN's, whose gap is 1.72 eV with the supercell's settings. Unless it is said below, a deep level stays put while those edges move, so its depth changes by that edge's shift.", "The level (0/−1) is shallow: no deeper state of its hole was found by a search that began in PBEsol, and a hydrogen-like model with a calculated band mass of 0.42 free-electron masses binds it by roughly 0.041 eV.", "At a charge of −1, it has 4 P at 2.43 Å, where Cd had 4 P at 2.53 Å.", "These energies put the crystal 14 meV per atom above its competing phases of other formulas, which is within the functional's error, so it is taken as level with them, which narrows the chemical potentials' range or fixes them.", "With the Fermi level at the valence-band top, the formation energy is 2.26 eV at a charge of +1. By these runs that charge is never stable, and in a larger cell the defect may not keep it.", "With the Fermi level less than 0.75 eV below the conduction-band bottom its energy is below zero, so it would form until it had pushed the Fermi level back."]}, "run_times": {"this_property": ["Our DFT code, r²SCAN single point (8 atoms, 4×4×4 k-mesh): 6 s on 4 vCPUs (AMD EPYC).", "Our DFT code, HSE06 single point with band energies (8 atoms, 4×4×4 k-mesh, bands at 1 k-point): 25 s on 16 vCPUs (AMD EPYC).", "Our DFT code, r²SCAN single point with band energies (8 atoms, 128 k-points, bands at 4 k-points): 14 s on 4 vCPUs (Intel Xeon).", "Our DFT code, r²SCAN DFPT Γ-point phonons, permittivity and Born charges with their ground state (8 atoms, 5×5×5 k-mesh, further k-points of its own for the field's response): 24 s on 16 vCPUs (AMD EPYC).", "pydefect, finite-size charge corrections, 8 runs: 2 to 3 s each on 4 vCPUs (AMD EPYC), summing to 19 s.", "Its runs, timed or not, include those on the perfect crystal, and any on an element, but not those behind its hull of competing phases."]}}